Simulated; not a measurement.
{"formula": "RbCuHF6", "space_group": "P1", "property": "magnetic ordering temperature, exchange couplings and magnons", "method": {"name": "r²SCAN fit to collinear orders' energies, with a classical Monte Carlo", "program": "The DFT code and UppASD 6.0.2", "known_error": "Our tests had too few crystals with such spins to give its error."}, "notes": ["The couplings are from the energies of collinear orders, with the relaxed crystal held. 20 runs were made, in cells of up to 36 atoms. The k-meshes have 18 to 45 points.", "The Curie–Weiss temperature is much rougher than an ordering temperature, and can have the wrong sign where couplings compete.", "With the same couplings, quantum spins S would have mean-field and Curie–Weiss temperatures (S + 1)/S times as large as these classical ones.", "The remaining notes are on the crystal's structure and ground state.", "r²SCAN can choose the wrong magnetic order, or give one to a crystal that really has none."], "caution": "Some of these results are doubtful; see the notes after them.", "structure": {"cell": {"a": 4.711, "b": 5.453, "c": 5.84, "alpha": 85.18, "beta": 61.02, "gamma": 86.07}, "sites": [["Rb", "1a", 0, 0, 0], ["Cu", "1a", 0.4171, 0.4602, 0.3795], ["H", "1a", 0.7199, 0.5545, 0.636], ["F", "1a", 0.0015, 0.4285, 0.6283], ["F", "1a", 0.3227, 0.7502, 0.2752], ["F", "1a", 0.3827, 0.2891, 0.1309], ["F", "1a", 0.5174, 0.183, 0.5053], ["F", "1a", 0.5225, 0.6392, 0.6479], ["F", "1a", 0.8295, 0.502, 0.1603]], "relaxed_in": "r²SCAN", "starting_structure": "a calculated one from the Alexandria database"}, "values": {"neel_temperature_K": null}, "ground_state": {"method": "r²SCAN", "program": "dft", "energy_above_hull_meV_per_atom": 39, "magnetic_order": "antiferromagnetic"}, "notes_on_the_results": {"notes": ["This fit gave KCuF₃ five times its measured temperature, so with spins on Cu none of the figures below is given as a value.", "They are fitted to E = −Σ J e·e over pairs of unit vectors, so a positive J favours parallel spins. There are 7 couplings, out to 7.6 Å, which take in those of longer bonds. Of the couplings, 2 are too small to tell from none, and taken as none. The fit misses the energies by 0.00 meV per spin, where those energies span 0.94 meV per spin. The spins are Cu 1.0 μB, by the orders' net moments.", "The chief couplings in meV, each with the first atom's number of such neighbours and how their spins lie: Cu–Cu −0.24 (2 at 4.71 Å, opposed), −0.17 (2 at 5.45 Å, opposed), −0.05 (2 at 5.45 Å, opposed), +0.03 (2 at 5.84 Å, parallel), 0.00 (2 at 6.96 Å, parallel).", "All of one atom's couplings add up to: Cu +0.98 meV. In such a sum each counts as positive where it favours this order. In the model, parallel spins lie 0.93 meV per spin above this order, with the structure held.", "In the model this order is stable against every small turn, so no spiral, canting or other order lies lower.", "In a classical Monte Carlo (UppASD) it orders at 2.6 K, against 3.8 K in mean field. The Curie–Weiss temperature is −3.4 K for these classical spins.", "Magnons, by UppASD's linear spin-wave theory without anisotropy: their band is 2.1 meV wide, and long waves travel at 1.0 km/s in the fastest direction and 0.61 in the slowest.", "The remaining notes are on the crystal's structure and ground state.", "The crystal's relaxation moved far from the starting structure.", "Without a U, the gap in r²SCAN of a compound with moments on an open d shell can be several times too narrow."]}, "run_times": {"this_property": ["r²SCAN single point, 20 runs (spin-polarised): from 6 s (18 atoms, 45 k-points) to 31 s (36 atoms, 18 k-points) on 16 vCPUs, summing to 5.8 min.", "UppASD, classical Heisenberg Monte Carlo temperature scan with the model's ground state and spin waves (2 spins and 10 couplings per cell, supercells of some thousands of spins): 19 s on 16 vCPUs (AMD EPYC).", "Together these used 97 vCPU-minutes."]}}